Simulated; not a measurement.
{"material": "amorphous SiO₂/largely crystalline HfO₂ with an oxide layer of 50% Tb and 50% Ti", "family": "dipole layers between amorphous silica and largely crystalline hafnia", "design": {"dopant": "Tb", "codopant": "Ti", "share": 50}, "added_cations_1e14_per_cm2": {"Tb": 3.63, "Ti": 3.63}, "method": "Learned potentials made this structure. NEP89 quenched the two films, and PET-MAD relaxed them, and then, with every mass set to 25 u, melted the middle of the stack at 5000 K, held it at 3200 K for 4.5 ps, cooled it to 1400 K in 9 ps and then to 100 K, and relaxed it. r²SCAN in our DFT code at 500 eV (PAW, Γ point, dipole correction) then relaxed it for up to 12 steps, towards 0.12 eV/Å. Atoms tagged 0 stayed where the potentials put them, and those tagged 2 moved as one body. The undoped stacks' and crystalline oxides' values were calculated beforehand in our DFT code, with the same PAW files. A threshold shift is the vacuum step of a blank, which is the same stack with a layer of HfO₂, less this stack's. The learned potential is poor for open 4f shells, so it melted Y in place of Tb, and only the DFT relaxation tells the two apart. There Tb is trivalent, with its 4f electrons held in the core, so their levels are left out of the gap.", "check_against_measurements": "This method missed its check: for six elements, differences between mean shifts were 0.32 V off, where 0.25 was allowed and predicting no change gives 0.44. That supports a large change's direction, and not its size. The other quantities are unchecked. No measured shift was compared for Tb. Measured with Ti alone, in other stacks: about +0.25 V for 1 nm of its oxide (Maeng et al., Applied Physics Letters 96, 082905, 2010).", "limits": "There is no silicon channel, gate metal or fixed charge, and the layer was put at the interface by hand. The potentials have no explicit long-range electrostatics. PET-MAD's energies favour large dipoles more than r²SCAN's do, so it probably exaggerates differences between layers. The slab's free faces can set its gap. The melt's height is fixed by an assumed volume for each oxide, which the added thickness mostly repeats.", "note": "This is one small glass. Its step scatters from glass to glass by 0.6 to 1.2 V, depending on the layer, so only the mean of many is a prediction. A state's shares are as our DFT code divides it among the atoms, and another division would give other shares.", "caution": "Some of these results are doubtful; see the notes after them.", "zero_of_the_shifts": "The blank only adds HfO₂ to HfO₂, which should shift nothing, yet its vacuum step lies 0.26 ± 0.05 V from that of the stack with no layer, for an unknown cause. So the zero of these shifts is unsure by about that much, and those from the blank were mostly more negative than the measured ones. This layer's mean shift is negative from the blank and positive from the stack with no layer, so the calculation doesn't show which way it moves a threshold.", "threshold_shift_of_all_cells_V": {"mean": -0.234, "standard_error": 0.068, "cells": 128, "mean_from_the_stack_with_no_layer": 0.031}, "r2SCAN": {"vacuum_step_hafnia_less_silica_eV": -1.317, "slab_gap_eV": 3.555, "highest_filled_state_shares": {"Si": 0.01, "O": 0.94, "Hf": 0.02, "Ti": 0.04, "Tb": 0.0}, "lowest_empty_state_shares": {"Si": 0.01, "O": 0.18, "Hf": 0.02, "Ti": 0.79, "Tb": 0.0}, "threshold_shift_V": -0.705, "largest_force_left_eV_per_angstrom": 0.42, "dopants": {"Tb": {"effective_coordination_number": 5.43, "oxygen_bond_angstrom": 2.279, "share_of_its_oxygens_on_Si": 0.53, "share_of_its_oxygens_on_Hf": 0.41}, "Ti": {"effective_coordination_number": 4.26, "oxygen_bond_angstrom": 1.868, "share_of_its_oxygens_on_Si": 0.27, "share_of_its_oxygens_on_Hf": 0.47}}, "Si_O_Si_bridges": 42, "oxygens_on_one_Si": 12, "O_O_bonds": 0}, "structure_from_the_learned_potentials": {"cell_angstrom": [10.5, 10.5, 29.0], "elements": "Si O Si O Si O Si Si O O O Si O Si O O O Si O O O O Si O Si O O O O Si O O O O O O Si Si Si Si Si O O O O O Si O O O O O O O O O Si O O O Si Si O O O Si O Si O O Si Si O O Hf Hf O O Hf O Hf O O O O Hf Hf O Hf O Hf O O Hf O O O O O Hf O Hf O O O O Hf O O O O Hf O O Hf O O Hf Hf O O Hf O Hf Hf O Hf O O O Hf O O O Hf O O O O O O Hf Hf O O Ti Tb Ti O O O O Ti O Ti Tb O O O O O O O Tb Tb O", "tags": "0101000011111101111111011001100100101110100001111000001000010100110100101212211221211221122211122111212111112212111122111222121212212212221212221111111111111111111111", "positions_angstrom": [[3.743, 9.258, 7.245], [4.822, 3.328, 11.115], [0.996, 9.025, 6.403], [4.8, 0.755, 10.545], [5.669, 6.847, 7.411], [3.729, 0.395, 7.458], [1.188, 6.043, 6.084], [9.689, 3.949, 5.852], [8.404, 8.922, 12.865], [1.426, 3.632, 14.234], [9.33, 4.175, 12.118], [8.693, 1.255, 9.337], [3.459, 7.986, 12.072], [10.046, 3.394, 10.86], [6.398, 7.084, 8.836], [5.488, 7.998, 16.628], [4.574, 3.263, 13.869], [7.85, 4.848, 12.105], [0.218, 4.503, 9.886], [8.691, 0.217, 10.636], [6.763, 3.857, 12.786], [0.52, 2.202, 11.396], [3.985, 4.706, 6.205], [5.912, 8.05, 12.308], [1.823, 1.234, 11.001], [5.349, 4.508, 5.279], [6.988, 3.467, 7.113], [8.838, 2.704, 10.047], [1.578, 10.382, 10.104], [10.188, 5.199, 8.518], [9.614, 4.097, 7.48], [1.03, 8.727, 12.812], [8.946, 6.193, 8.803], [3.477, 3.138, 6.444], [1.655, 6.136, 12.65], [4.702, 2.614, 8.525], [5.117, 3.997, 12.537], [7.522, 7.72, 12.214], [4.323, 2.198, 10.056], [4.295, 1.884, 7.141], [8.755, 2.062, 16.738], [2.595, 9.152, 6.096], [4.532, 5.652, 7.456], [8.241, 4.316, 5.147], [0.747, 9.041, 8.014], [2.69, 2.244, 10.092], [4.636, 7.085, 12.804], [7.989, 7.732, 10.682], [10.224, 6.89, 14.303], [8.18, 1.117, 6.109], [0.695, 7.567, 5.737], [9.844, 1.242, 8.118], [0.072, 10.287, 5.915], [0.232, 5.026, 5.266], [1.45, 7.778, 10.392], [2.716, 5.594, 5.68], [6.854, 4.629, 5.962], [5.634, 1.477, 6.328], [7.288, 1.22, 8.52], [9.633, 0.492, 13.236], [9.772, 1.103, 6.467], [8.405, 0.095, 12.283], [5.046, 8.304, 6.908], [3.22, 8.6, 8.638], [7.343, 5.21, 10.593], [7.651, 6.518, 9.667], [6.85, 6.189, 6.471], [1.741, 8.964, 9.307], [0.929, 5.877, 7.695], [10.278, 2.436, 5.668], [1.809, 7.575, 11.979], [7.044, 1.832, 7.024], [3.968, 6.693, 18.258], [3.077, 3.149, 21.84], [5.709, 1.61, 18.529], [1.828, 6.641, 23.427], [5.931, 4.895, 23.85], [2.916, 8.555, 16.37], [3.088, 10.274, 19.686], [0.682, 4.892, 23.853], [1.829, 3.143, 23.426], [9.283, 6.229, 18.036], [8.326, 3.142, 21.841], [10.161, 10.055, 18.291], [4.699, 10.172, 18.244], [9.74, 8.391, 22.322], [7.078, 3.144, 23.427], [4.152, 4.889, 20.165], [2.731, 3.299, 19.693], [0.684, 8.392, 23.847], [4.491, 8.395, 22.322], [5.606, 10.145, 22.037], [6.48, 6.368, 19.119], [5.234, 4.93, 18.398], [4.819, 5.132, 16.449], [0.684, 1.394, 23.849], [8.325, 6.646, 21.84], [7.855, 1.033, 17.674], [4.539, 7.225, 14.361], [5.505, 8.2, 18.583], [3.125, 4.897, 23.799], [8.394, 6.774, 19.672], [0.354, 6.64, 22.037], [1.545, 4.975, 19.74], [1.31, 6.758, 17.916], [4.282, 8.45, 20.217], [8.573, 10.212, 19.58], [9.704, 1.494, 20.063], [0.356, 3.144, 22.036], [3.075, 10.143, 21.839], [2.601, 1.381, 15.49], [9.741, 4.891, 22.323], [9.103, 4.854, 20.223], [4.789, 10.466, 14.416], [0.558, 1.472, 18.258], [1.847, 8.634, 19.487], [8.376, 1.397, 23.798], [1.827, 10.142, 23.424], [3.831, 10.499, 16.167], [1.585, 3.232, 17.864], [5.216, 1.542, 16.49], [9.741, 1.394, 22.323], [5.933, 1.393, 23.852], [7.077, 6.644, 23.425], [8.304, 3.011, 19.75], [3.126, 8.394, 23.797], [2.562, 6.724, 19.701], [3.125, 1.395, 23.792], [9.486, 8.389, 20.263], [8.372, 4.895, 23.795], [4.491, 4.895, 22.323], [1.823, 1.452, 19.886], [8.376, 8.394, 23.799], [8.325, 10.145, 21.841], [1.102, 8.759, 17.441], [5.605, 3.144, 22.038], [3.076, 6.644, 21.84], [5.934, 8.396, 23.849], [7.105, 1.247, 20.0], [0.352, 10.142, 22.037], [4.773, 5.572, 12.324], [4.493, 1.394, 22.321], [7.079, 10.144, 23.428], [5.604, 6.646, 22.035], [9.395, 3.09, 17.964], [1.101, 5.428, 14.421], [3.204, 3.532, 15.868], [10.189, 8.594, 14.048], [7.908, 2.634, 15.532], [0.18, 4.987, 16.107], [2.454, 0.808, 12.428], [2.141, 0.104, 17.762], [4.076, 6.95, 16.105], [2.568, 5.744, 15.388], [0.24, 5.147, 17.813], [6.24, 1.812, 14.51], [6.928, 0.603, 12.689], [0.269, 9.221, 15.617], [6.663, 3.5, 18.681], [7.329, 8.756, 19.037], [10.223, 1.498, 16.254], [7.806, 6.282, 12.897], [4.369, 1.431, 20.153], [4.518, 10.183, 12.316], [0.85, 1.534, 14.185], [4.139, 3.149, 18.205]]}, "structure_after_r2SCAN": {"cell_angstrom": [10.5, 10.5, 29.0], "elements": "Si O Si O Si O Si Si O O O Si O Si O O O Si O O O O Si O Si O O O O Si O O O O O O Si Si Si Si Si O O O O O Si O O O O O O O O O Si O O O Si Si O O O Si O Si O O Si Si O O Hf Hf O O Hf O Hf O O O O Hf Hf O Hf O Hf O O Hf O O O O O Hf O Hf O O O O Hf O O O O Hf O O Hf O O Hf Hf O O Hf O Hf Hf O Hf O O O Hf O O O Hf O O O O O O Hf Hf O O Ti Tb Ti O O O O Ti O Ti Tb O O O O O O O Tb Tb O", "tags": "0101000011111101111111011001100100101110100001111000001000010100110100101212211221211221122211122111212111112212111122111222121212212212221212221111111111111111111111", "positions_angstrom": [[3.743, 9.258, 7.245], [4.696, 3.692, 10.947], [0.996, 9.025, 6.403], [4.883, 1.055, 10.717], [5.669, 6.847, 7.411], [3.729, 0.395, 7.458], [1.188, 6.043, 6.084], [9.689, 3.949, 5.852], [8.506, 9.035, 12.785], [1.417, 4.049, 14.285], [9.316, 4.208, 12.103], [8.699, 1.28, 9.319], [3.565, 8.073, 11.678], [10.013, 3.438, 10.836], [6.398, 7.084, 8.836], [5.403, 8.93, 16.282], [4.522, 3.491, 13.697], [7.871, 4.949, 12.087], [0.226, 4.53, 9.884], [8.814, 0.228, 10.574], [6.722, 3.967, 12.669], [0.514, 2.272, 11.365], [3.985, 4.706, 6.205], [6.043, 8.207, 12.196], [1.816, 1.312, 10.938], [5.349, 4.508, 5.279], [6.988, 3.467, 7.113], [8.819, 2.739, 10.017], [1.635, 10.432, 10.072], [10.188, 5.199, 8.518], [9.614, 4.097, 7.48], [1.348, 8.934, 12.774], [8.946, 6.193, 8.803], [3.477, 3.138, 6.444], [1.779, 6.304, 12.626], [4.702, 2.614, 8.525], [5.084, 4.222, 12.401], [7.633, 7.823, 12.164], [4.297, 2.378, 10.067], [4.295, 1.884, 7.141], [8.86, 2.539, 16.442], [2.595, 9.152, 6.096], [4.532, 5.652, 7.456], [8.241, 4.316, 5.147], [0.747, 9.041, 8.014], [2.667, 2.319, 10.018], [4.696, 7.353, 12.629], [8.094, 7.787, 10.629], [10.299, 7.241, 14.148], [8.18, 1.117, 6.109], [0.695, 7.567, 5.737], [9.844, 1.242, 8.118], [0.072, 10.287, 5.915], [0.232, 5.026, 5.266], [1.353, 7.835, 10.359], [2.716, 5.594, 5.68], [6.854, 4.629, 5.962], [5.634, 1.477, 6.328], [7.288, 1.22, 8.52], [9.884, 0.469, 13.115], [9.772, 1.103, 6.467], [8.576, 0.18, 12.223], [5.046, 8.304, 6.908], [3.22, 8.6, 8.638], [7.35, 5.286, 10.586], [7.673, 6.574, 9.655], [6.85, 6.189, 6.471], [1.741, 8.996, 9.294], [0.929, 5.877, 7.695], [10.278, 2.436, 5.668], [1.92, 7.701, 11.89], [7.044, 1.832, 7.024], [4.23, 7.415, 17.959], [3.323, 3.963, 21.53], [5.865, 2.344, 18.192], [2.075, 7.454, 23.116], [6.178, 5.709, 23.54], [2.864, 9.107, 16.158], [3.226, 10.945, 19.416], [0.928, 5.705, 23.543], [2.075, 3.957, 23.116], [9.811, 7.642, 17.825], [8.573, 3.956, 21.53], [10.258, 10.765, 18.076], [4.846, 10.893, 18.027], [9.986, 9.205, 22.012], [7.325, 3.957, 23.117], [4.397, 5.672, 19.845], [2.983, 3.931, 19.389], [0.93, 9.205, 23.537], [4.737, 9.209, 22.012], [5.852, 10.958, 21.727], [6.792, 7.119, 18.613], [5.487, 5.67, 18.031], [5.078, 5.926, 16.118], [0.93, 2.207, 23.539], [8.572, 7.46, 21.53], [7.868, 1.545, 17.33], [4.353, 7.894, 14.072], [5.683, 8.932, 18.226], [3.371, 5.71, 23.488], [8.598, 7.686, 19.362], [0.601, 7.453, 21.727], [1.769, 5.629, 19.477], [1.712, 7.356, 17.69], [4.524, 9.165, 19.909], [8.693, 11.007, 19.317], [9.89, 2.269, 19.814], [0.603, 3.957, 21.726], [3.321, 10.956, 21.529], [2.695, 1.752, 15.264], [9.988, 5.705, 22.013], [9.412, 5.708, 19.645], [4.92, 10.908, 14.256], [0.732, 2.109, 18.008], [2.036, 9.254, 19.327], [8.622, 2.21, 23.488], [2.074, 10.955, 23.114], [3.98, 10.908, 16.003], [1.885, 3.713, 17.599], [5.225, 2.183, 16.223], [9.988, 2.208, 22.012], [6.179, 2.207, 23.542], [7.323, 7.458, 23.115], [8.495, 3.784, 19.426], [3.372, 9.207, 23.487], [2.876, 7.388, 19.453], [3.371, 2.209, 23.482], [9.667, 9.247, 20.018], [8.619, 5.708, 23.485], [4.737, 5.708, 22.013], [2.002, 2.13, 19.664], [8.622, 9.208, 23.488], [8.571, 10.959, 21.531], [1.08, 9.308, 17.315], [5.851, 3.958, 21.728], [3.322, 7.458, 21.53], [6.18, 9.21, 23.539], [7.299, 2.086, 19.692], [0.599, 10.956, 21.726], [4.88, 5.812, 12.385], [4.739, 2.207, 22.011], [7.325, 10.958, 23.117], [5.851, 7.459, 21.725], [9.486, 3.541, 17.659], [1.135, 5.837, 14.447], [3.38, 3.88, 15.685], [10.376, 8.97, 13.886], [8.069, 3.132, 15.214], [0.236, 5.624, 16.203], [2.471, 0.984, 12.369], [2.227, 0.645, 17.573], [4.045, 7.555, 15.862], [2.667, 6.211, 15.326], [0.395, 6.083, 17.843], [6.373, 2.171, 14.267], [7.215, 0.86, 12.659], [0.314, 9.645, 15.461], [6.891, 4.227, 18.309], [7.475, 9.509, 18.824], [10.332, 1.958, 16.013], [7.881, 6.384, 12.867], [4.539, 2.234, 19.835], [4.41, 10.305, 12.319], [0.94, 1.9, 14.046], [4.382, 3.915, 17.889]]}, "notes_on_the_results": {"known_limit": "Where our DFT code holds a lanthanide's 4f shell in the core, it uses pslibrary's PAW files with an added f projector. That projector was set by agreement with VASP, so a repeat in VASP isn't wholly independent. "}, "run_times": ["melt and quench of 2 cells with the learned potential PET-MAD, 64 runs (166 atoms): 2,041 to 7,983 s each on 4 vCPUs (AMD EPYC, Intel Xeon).", "r²SCAN relaxation in our DFT code, 128 runs (166 atoms): 125 to 1,268 s each on 16 vCPUs (AMD EPYC, Intel Xeon).", "HSE06 single point in our DFT code, 4 runs (166 atoms): 578 to 921 s each on 16 vCPUs (AMD EPYC, Intel Xeon)."]}